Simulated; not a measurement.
{"formula": "HgTl2S", "space_group": "R3m", "property": "orbital make-up of the electronic states", "method": {"name": "r²SCAN+rVV10, with Löwdin's projections of the states", "program": "our DFT code", "known_error": "In our tests on 61 crystals, our DFT code and VASP agreed within 0.05 eV on a centre and 1 point on a share nine times in ten, but another choice of orbitals often changes a share by 10 to 60% of itself, and typically moves a centre by 0.1 eV, or by 0.3 for an early metal's d and 0.7 for a metal's p."}, "notes": ["Our DFT code projects the states on free atoms' orbitals, made orthogonal by Löwdin's method, and our own script averages over energy, so counts and shares are approximate.", "A shell's centre is the mean energy of the middle 80% of its filled states, over all its element's atoms, and its marks are the means around their 10% and 90% points. Its count includes its share of the bonds, so a formally empty shell has one too.", "Energies are from the Fermi level, and states are counted down to −17 eV. A shell may have gaps between its marks, so its centre is a mean and needn't be a level. Weight in a distant band can pull a mark far out, and the centre too.", "Densities of states are of both spins, and are converged to about 5%, except beside narrow peaks and in dips. Those at the Fermi level are averaged over about 0.1 eV, so beside a steep edge they take in its tail.", "The rest of the states lies in shells that aren't named, such as most elements' outer s, or in no orbital, as between the atoms. Most metals' empty p shells aren't projected on, so their neighbours' counts and shares take in part of that weight.", "These states are calculated without spin–orbit coupling, which would split Hg 5d and Tl 6p."], "structure": {"cell": {"a": 4.064, "c": 24.877}, "sites": [["Hg", "3a", 0, 0, 0], ["Tl", "3a", 0, 0, 0.2346], ["Tl", "3a", 0, 0, 0.4315], ["S", "3a", 0, 0, 0.8329]], "relaxed_in": "r²SCAN+rVV10", "starting_structure": "a calculated one from the Alexandria database"}, "values": {"filled_shells": {"Hg 5d": {"electrons_per_atom": 10.0, "centre_eV": -7.19, "lower_mark_eV": -7.5, "upper_mark_eV": -6.9}, "Tl 6s": {"electrons_per_atom": 1.8, "centre_eV": -5.52, "lower_mark_eV": -7.7, "upper_mark_eV": -1.7}, "Tl 6p": {"electrons_per_atom": 1.3, "centre_eV": null, "lower_mark_eV": null, "upper_mark_eV": -1.7}, "S 3p": {"electrons_per_atom": 4.6, "centre_eV": -3.17, "lower_mark_eV": -6.6, "upper_mark_eV": -1.5}}, "states_at_the_fermi_level_per_eV_per_atom": 0.099, "mean_states_per_eV_per_atom_in_ranges_from_the_fermi_level": {"−1.5 to 0 eV": 0.16, "−0.3 to 0 eV": 0.056, "0 to 0.3 eV": 0.18, "0 to 1.5 eV": 0.37}, "shares_at_the_fermi_level_percent": {"Tl 6p": 57, "S 3p": 14, "Tl 6s": 11, "the rest": 17}, "states_at_the_fermi_level_per_eV_per_atom_of_its_element": {"Hg 5d": 0.001, "Tl 6s": 0.022, "Tl 6p": 0.11, "S 3p": 0.055}}, "ground_state": {"method": "r²SCAN+rVV10", "program": "our DFT code", "energy_above_hull_meV_per_atom": 46, "magnetic_order": "none"}, "notes_on_the_results": {"notes": ["Part of Tl 6p lies far down, among the s bands, which pull its lower mark down to −11.9 eV, and can pull its centre too, which comes out at −4.45 eV, so neither is given as a value.", "Within 1.5 eV of the Fermi level the density of states, per eV and atom and averaged over about 0.1 eV, is highest (0.50) at the upper end of that range. Within 1.5 eV of the Fermi level it is lowest (0.047) at −0.20 eV."]}, "run_times": {"this_property": ["Our DFT code, r²SCAN+rVV10 single point with density of states (4 atoms, 10×10×10 k-mesh, 19×19×19 k-mesh for the density of states): 30 s on 16 vCPUs (AMD EPYC)."]}}